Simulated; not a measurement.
{"subject": "Diffusion of one Sn adatom on Cu(111)", "series": ["Adatoms on Cu(111), in which the adatom changes", "Sn adatoms on metals' close-packed faces, in which the substrate's metal changes"], "substrate": "The cell has Cu₆₄ and one adatom, in 10.07 × 10.07 Å at 60°, and is 21.7 Å high. It was cut from the fcc crystal (a = 3.561 Å in r²SCAN+rVV10), with close-packed rows along x, and its lowest 32 atoms are held. The clean slab was relaxed in each semilocal method, also from one random shake, which found nothing lower by over 0.02 eV. No other reconstruction was tried, whatever the real face does.", "method": {"r²SCAN+rVV10": "Plane-wave PAW in the DFT code, with a cutoff of 450 eV (the middle of a smooth one), 3 × 3 k-points centred on Γ, Gaussian smearing of 0.15 eV extrapolated to zero, and a dipole correction. Sites and saddles were run without spin, unless a test of each found a lower magnetic state. Each site and saddle is converged to 0.03 eV/Å on DFT's own forces, and each saddle's DFT curvature along its path is negative or nearly zero, unless a doubt says otherwise. Forces had an SCF tolerance of 1e-6 eV an atom, which is looser than the default. Each energy had the default, and the program's search for lower electronic states.", "PBEsol": "Converged in the same way at its own lattice constant (+0.1%), with a cutoff of 420 eV. Its points began at r²SCAN+rVV10's, and it had no search of its own for other sites or paths.", "RPBE": "Converged in the same way at its own lattice constant (+3.2%), with a cutoff of 420 eV. Its points began at r²SCAN+rVV10's, and it had no search of its own for other sites or paths.", "search": "The learned potential PET-MAD-S v1.6.0, corrected to this case's 9 r²SCAN+rVV10 points, proposed the structures. From 6 unlike places it found 2 sites and traced 2 paths between sites, and 4 exchanges with one surface atom, of which DFT followed the lowest if it came within about 0.6 eV of the hops. Every energy here is DFT's, but which sites a saddle joins, and the stability of each point in other directions, rest on that corrected potential. An exchange that DFT didn't follow can still end far below the adatom's lowest site.", "left_out": "The energies have no zero-point or thermal part, and no spin–orbit coupling. The cell is neutral, and the surface has no defects but those named."}, "known_errors": ["Against 87 measured barriers on flat faces, mostly of metals, r²SCAN+rVV10's median error is 26% (0.08 eV), more often too high than too low, which misses our mark of 20%. Between cases that share an adatom or a substrate and differ by over 0.1 eV, it has the right order in 169 of 186 pairs, with a mean error of 47% of the mean difference. The measurements have errors too, and those of different laboratories sometimes differ severalfold. On the 67 that all three have, the median errors are 25% in r²SCAN+rVV10, 26% in PBEsol and 19% in RPBE.", "Against 26 measured adsorption energies of metal atoms, nearly all on metals, r²SCAN+rVV10's median error is 26% (0.53 eV; always guessing the measured median gives 15%), and it binds too strongly in 21. That misses our mark of 10%.", "A harder search from other starts, begun on another potential, was made for 24 random cases of this sort. It changed none of 31 barriers by over 0.03 eV, and 2 more had a value in only one of the searches. Rearranged structures are only met by chance, and it met one over 0.1 eV below the usual search's lowest in 1 of those cases. In one its lowest site was 1.6 eV (20%) higher.", "In 15 random cases on flat metals, two more layers with a finer k-mesh and more vacuum changed barriers by a mean of 0.01 eV (2% of their mean size) and at most 0.03 eV, and adsorption energies by a mean of 0.04 eV (1% or less of their mean size) and at most 0.14 eV. In 1 case the larger cell gave no barrier. In one more the two cells' lowest sites were unlike structures, 2.8 eV apart.", "In 11 random cases on flat metals, a wider cell changed barriers by a mean of 0.01 eV (3% of their mean size) and at most 0.07 eV, and adsorption energies by a mean of 0.04 eV (1% of their mean size) and at most 0.11 eV. In one more the two cells' lowest sites were unlike structures, 1.1 eV apart."], "meanings": "An adsorption energy is from the clean slab and the free atom, and is negative where the atom binds. A barrier for hopping is the highest saddle on the lowest route that was found from the adatom's lowest site to a copy of it, less that site's energy. A structure counts as rearranged, and not as a site, if an atom of the slab has left its place, or if the adatom lies over 2 Å below where it would touch the slab from above (by covalent radii).", "energies_eV": {"barrier for hopping, in the easiest direction": {"r²SCAN+rVV10": 0.047, "PBEsol": 0.047, "RPBE": 0.044}, "adsorption energy": {"r²SCAN+rVV10": -3.612, "PBEsol": -3.71, "RPBE": -2.833}}, "agreement_between_methods": ["The barrier for hopping spans 0.003 eV among these 3 methods, or 7% of their mean size.", "The adsorption energy spans 0.877 eV among these 3 methods, or 26% of their mean size.", "They agree on the sign of each energy that more than one of them gives."], "rates_per_second": {"about": "At 25, 100, 250 and 400 °C, for crossing one copy of that saddle from the site that its barrier counts from, by transition-state theory with no tunnelling or recrossing. Every method takes r²SCAN+rVV10's prefactors, which treat the adatom alone, on a held slab, as a quantum harmonic oscillator. The prefactors haven't been checked against measurements, and an error of 0.1 eV in a barrier changes a rate 49-fold at 25 °C and 5.6-fold at 400 °C.", "hopping, in the easiest direction": {"prefactor": "1.2e12, 1.2e12, 1.2e12, 1.2e12 (from vibrations of 1.5, 1.5 and 4.2 THz at the site, and 2.0 and 4.2 THz across the saddle)", "note": "The barrier is under 3 kT from 25 °C in r²SCAN+rVV10, PBEsol and RPBE. The motion is then no longer by separate hops, and the rate is only a scale.", "r²SCAN+rVV10": "1.9e11, 2.7e11, 4.2e11, 5.2e11", "PBEsol": "1.9e11, 2.7e11, 4.2e11, 5.2e11", "RPBE": "2.1e11, 3.0e11, 4.4e11, 5.5e11", "fastest_over_slowest": "1.1, 1.1, 1.1, 1.1"}}, "routes_in_r²SCAN+rVV10": {"barrier for hopping, in the easiest direction": "Routes of this height span the whole plane. On the corrected potential one of them has 2 moves, of 1.4 and 1.5 Å, and advances by (1.3, 2.2) Å."}, "sites_and_saddles_in_r²SCAN+rVV10": {"lowest site": {"place": "an fcc hollow (above no atom of the second layer)", "nearest_neighbours_A": "3 Cu at 2.58", "height_over_the_clean_slab's_outermost_atom_A": 2.09, "most_displaced_atom_of_the_slab": "Cu, by 0.05 Å", "adatom's_Bader_charge_e": 0.37, "adatom's_Hirshfeld_moment_muB": 0.0, "change_in_the_work_function_eV": -0.25, "atoms_around_the_adatom_A": "Sn 0.00 0.00 0.00; Cu -1.30 -0.75 -2.10; Cu 1.30 -0.75 -2.10; Cu 0.00 1.50 -2.10; Cu 0.00 -2.89 -2.05; Cu -2.51 1.45 -2.05; Cu 2.51 1.45 -2.05"}, "saddle of the hop": {"energy_over_the_lowest_site_eV": 0.047, "place": "a bridge", "nearest_neighbours_A": "2 Cu at 2.52, 1 Cu at 2.84", "height_over_the_clean_slab's_outermost_atom_A": 2.08, "most_displaced_atom_of_the_slab": "Cu, by 0.09 Å", "adatom's_Bader_charge_e": 0.37, "adatom's_Hirshfeld_moment_muB": 0.0, "change_in_the_work_function_eV": -0.25, "adatom's_rough_share_of_the_motion_along_the_path": 0.96, "atoms_around_the_adatom_A": "Sn 0.00 0.00 0.00; Cu -1.34 0.15 -2.14; Cu 1.33 0.15 -2.14; Cu 0.00 -2.00 -2.01; Cu 0.00 2.29 -2.01; Cu 2.52 -2.03 -2.07; Cu -2.53 -2.03 -2.07; Cu 2.52 2.34 -2.07; Cu -2.52 2.34 -2.07; Cu 0.00 -0.57 -4.13"}, "other site 1": {"energy_over_the_lowest_site_eV": 0.038, "place": "an hcp hollow (above an atom of the second layer)", "nearest_neighbours_A": "2 Cu at 2.58, 1 Cu at 2.59", "height_over_the_clean_slab's_outermost_atom_A": 2.09, "most_displaced_atom_of_the_slab": "Cu, by 0.05 Å", "adatom's_Bader_charge_e": 0.38, "adatom's_Hirshfeld_moment_muB": 0.0, "change_in_the_work_function_eV": -0.25, "atoms_around_the_adatom_A": "Sn 0.00 0.00 0.00; Cu 0.01 -1.49 -2.10; Cu -1.29 0.76 -2.10; Cu 1.30 0.76 -2.10; Cu -2.50 -1.44 -2.06; Cu 2.52 -1.44 -2.06; Cu 0.01 2.91 -2.07; Cu 0.01 0.01 -4.14"}}, "clean_surface": {"work_function_eV": {"r²SCAN+rVV10": 4.93, "PBEsol": 4.93, "RPBE": 4.6}, "top_layer's_d_band_centre_from_the_Fermi_level_eV": {"r²SCAN+rVV10": {"Cu": -2.63}}}, "free_atom": {"moment_muB": {"r²SCAN+rVV10": 2.0, "PBEsol": 2.0, "RPBE": 2.0}, "has_fractional_occupations_in": ["PBEsol"]}, "run_times": ["r²SCAN+rVV10 relaxation of a bulk metal in the DFT code (1 atoms): 8 s on 8 vCPUs (AMD EPYC).", "r²SCAN+rVV10 relaxation of a clean slab (64 atoms): 268 s on 16 vCPUs (AMD EPYC).", "search for sites and paths on the learned potential PET-MAD-S v1.6.0 (65 atoms): 220 s on 8 vCPUs (Intel Xeon).", "r²SCAN+rVV10 single points that steer the search in the DFT code, 2 runs (65 atoms): 31 to 209 s each on 16 vCPUs (AMD EPYC, AMD EPYC 9755).", "search for sites and paths on the learned potential PET-MAD-S v1.6.0, corrected to the DFT points so far, 3 runs (65 atoms): 100 to 450 s each on 8 vCPUs (AMD EPYC).", "r²SCAN+rVV10 points that settle a minimum, and its search for lower states, in the DFT code, 2 runs (65 atoms): 387 to 631 s each on 16 vCPUs (AMD EPYC, Intel Xeon).", "r²SCAN+rVV10 points that settle a saddle, and its search for lower states, in the DFT code (65 atoms): 1,108 s on 16 vCPUs (Intel Xeon).", "r²SCAN+rVV10 single point of a clean slab, with the search for lower states, in the DFT code (64 atoms): 239 s on 16 vCPUs (AMD EPYC).", "r²SCAN+rVV10 states of a free atom in the DFT code (1 atoms): 148 s on 8 vCPUs (AMD EPYC).", "r²SCAN+rVV10 single points for the adatom's vibrations in the DFT code, 2 runs (65 atoms): 247 to 342 s each on 16 vCPUs (AMD EPYC, AMD EPYC 9755).", "PBEsol relaxation of a bulk metal in the DFT code (1 atoms): 7 s on 8 vCPUs (AMD EPYC).", "PBEsol relaxation of a clean slab, 2 runs (64 atoms): 11 to 136 s each on 16 vCPUs (AMD EPYC).", "PBEsol single point of a clean slab, with the search for lower states, in the DFT code (64 atoms): 141 s on 16 vCPUs (AMD EPYC).", "PBEsol states of a free atom in the DFT code (1 atoms): 70 s on 8 vCPUs (AMD EPYC).", "PBEsol points that settle a minimum, and its search for lower states, in the DFT code, 2 runs (65 atoms): 172 to 501 s each on 16 vCPUs (Intel Xeon).", "PBEsol points that settle a saddle, and its search for lower states, in the DFT code (65 atoms): 223 s on 16 vCPUs (AMD EPYC).", "RPBE relaxation of a bulk metal in the DFT code (1 atoms): 6 s on 8 vCPUs (AMD EPYC).", "RPBE relaxation of a clean slab, 2 runs (64 atoms): 14 to 157 s each on 16 vCPUs (AMD EPYC).", "RPBE single point of a clean slab, with the search for lower states, in the DFT code (64 atoms): 157 s on 16 vCPUs (AMD EPYC).", "RPBE states of a free atom in the DFT code (1 atoms): 39 s on 8 vCPUs (AMD EPYC).", "RPBE points that settle a minimum, and its search for lower states, in the DFT code, 2 runs (65 atoms): 212 to 225 s each on 16 vCPUs (Intel Xeon).", "RPBE points that settle a saddle, and its search for lower states, in the DFT code (65 atoms): 284 s on 16 vCPUs (Intel Xeon)."]}